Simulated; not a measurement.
{"formula": "Rb3PbMg2Cl9", "space_group": "P-3m1", "property": "refractive index and optical absorption", "method": {"name": "r²SCAN with spin–orbit coupling, by independent particles, with the shift that would give HSE06's gap without the coupling, and without excitons, local fields or phonons", "program": "dft", "known_error": "In our tests it missed 15 measured gaps of compounds of Tl, Pb or Bi by 0.4 eV on average, mostly too low, and eight refractive indices were 4% too high."}, "notes": ["Each transition is smeared by 0.1 eV, which limits how well an onset is placed.", "In our tests on five halides of Tl or Pb, HSE06's gap with the coupling was 0.4 to 1.0 eV narrower than the measured one.", "The remaining notes are on the crystal's structure and ground state.", "Without spin–orbit coupling, the gap in r²SCAN+rVV10 of a halide of Tl or Pb is typically about 10% too narrow.", "With spin–orbit coupling a gap in r²SCAN+rVV10 is usually too narrow, so it needn't be nearer the real one than the gap without."], "structure": {"cell": {"a": 7.27, "c": 9.103}, "sites": [["Rb", "1a", 0, 0, 0], ["Rb", "2d", "1/3", "2/3", 0.3195], ["Pb", "1b", 0, 0, 0.5], ["Mg", "2d", "1/3", "2/3", 0.8487], ["Cl", "3e", 0.5, 0, 0], ["Cl", "6i", 0.1755, 0.8245, 0.6882]], "relaxed_in": "r²SCAN+rVV10", "starting_structure": "a calculated one from the Alexandria database"}, "values": {"refractive_index_at_long_wavelengths": 1.75, "electronic_permittivity": 3.07, "refractive_index_at_589_nm": 1.79, "refractive_index_at_589_nm_by_polarisation": {"across c": 1.78, "along c": 1.8}, "birefringence_at_long_wavelengths": 0.015, "birefringence_at_589_nm": 0.016, "abbe_number": 28, "onset_of_direct_absorption_at_1_per_μm_eV": 4.66, "onset_above_band_gap_eV": 0.43, "onset_of_direct_absorption_at_10_per_μm_eV": 4.66, "direct_absorption_at_589_nm_per_μm": 0, "efficiency_of_an_ideal_solar_cell_0.5_μm_thick_by_direct_absorption_percent": 0.0}, "ground_state": {"method": "r²SCAN+rVV10", "program": "dft", "energy_above_hull_meV_per_atom": 37, "magnetic_order": "none"}, "notes_on_the_results": {"notes": ["Every transition is moved up by 0.47 eV, which without the coupling would make the least direct gap 5.34 eV, as in HSE06. The coupling narrows r²SCAN's least direct gap by 0.69 eV, to 4.19 eV, which the shift makes 4.66 eV. It narrows r²SCAN's band gap by 0.76 eV, and the same change turns the 4.99 eV in HSE06 into 4.23 eV.", "Up to 12 eV, the mean ε₂, smoothed by 0.1 eV, has 5 peaks, of which the lowest in energy and the most prominent are 2.3 at 4.7 eV, 2.3 at 6.1 eV, 2.6 at 6.7 eV and 4.6 at 9.7 eV.", "Without the coupling, by the same functional and shift, absorption would reach 1 per μm at 5.34 eV, which is 0.35 eV above its band gap of 4.99 eV; the index at 589 nm would be 1.77; the Abbe number would be 33.1; a film's efficiency would be 0.0%."]}, "run_times": {"this_property": ["r²SCAN single point, 2 runs (15 atoms): 11 s (36 k-points) and 11 s (100 k-points) on 4 vCPUs (Intel Xeon).", "r²SCAN single point with band energies, 2 runs (15 atoms, 36 k-points): 15 s (bands at 12 k-points) and 22 s (bands at 25 k-points) on 4 vCPUs (Intel Xeon).", "HSE06 single point with band energies (15 atoms, 18 k-points, bands at 2 k-points): 21 s on 16 vCPUs (Intel Xeon).", "r²SCAN+SOC single point with band energies (15 atoms, 36 k-points, with a search for the band edges over many further k-points): 15 s on 16 vCPUs (Intel Xeon).", "r²SCAN+SOC single point with independent-particle optics (15 atoms, 36 k-points, 2,304-point k-mesh for the optics, 274 bands): 4.2 min on 16 vCPUs (AMD EPYC).", "r²SCAN single point with independent-particle optics (15 atoms, 36 k-points, 2,304-point k-mesh for the optics, 137 bands): 73 s on 16 vCPUs (Intel Xeon).", "r²SCAN single point with independent-particle optics (15 atoms, 48 k-points, 137 bands, k·p interpolation between the k-points): 1.7 min on 4 vCPUs (Intel Xeon).", "Together these used 1.8 vCPU-hours."]}}